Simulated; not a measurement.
{"formula": "ScIn3S6", "space_group": "P2_1/m", "property": "orbital make-up of the electronic states", "method": {"name": "r²SCAN, with Löwdin's projections of the states", "program": "our DFT code", "known_error": "In our tests on 61 crystals, our DFT code and VASP agreed within 0.05 eV on a centre and 1 point on a share nine times in ten, but another choice of orbitals often changes a share by 10 to 60% of itself, and typically moves a centre by 0.1 eV, or by 0.3 for an early metal's d and 0.7 for a metal's p."}, "notes": ["Our DFT code projects the states on free atoms' orbitals, made orthogonal by Löwdin's method, and our own script averages over energy, so counts and shares are approximate.", "A shell's centre is the mean energy of the middle 80% of its filled states, over all its element's atoms, and its marks are the means around their 10% and 90% points. Its count includes its share of the bonds, so a formally empty shell has one too.", "Energies are from the valence-band top, and states are counted down to −17 eV. A shell may have gaps between its marks, so its centre is a mean and needn't be a level. Weight in a distant band can pull a mark far out, and the centre too.", "The shares of the highest filled and the lowest empty state are means over any states that are degenerate with them. Those within 0.3 eV can differ, since a flatter band nearby can outweigh that state.", "The rest of the states lies in shells that aren't named, such as most elements' outer s, or in no orbital, as between the atoms. Most metals' empty p shells aren't projected on, so their neighbours' counts and shares take in part of that weight.", "The d shell of Sc is wide enough to take in part of the neighbours' states, so its weight in the filled states can be too high.", "These states are calculated without spin–orbit coupling, which would split In 5p.", "The remaining notes are on the crystal's structure and ground state.", "The gap in r²SCAN is typically 20 to 30% too narrow, by our tests."], "structure": {"cell": {"a": 10.662, "b": 3.8, "c": 11.128, "beta": 111.35}, "sites": [["Sc", "2e", 0.1909, 0.25, 0.0446], ["In", "2e", 0.3345, 0.25, 0.4309], ["In", "2e", 0.5907, 0.25, 0.166], ["In", "2e", 0.9843, 0.25, 0.7031], ["S", "2e", 0.1067, 0.25, 0.4537], ["S", "2e", 0.2392, 0.25, 0.8047], ["S", "2e", 0.5646, 0.25, 0.3973], ["S", "2e", 0.5963, 0.25, 0.929], ["S", "2e", 0.7678, 0.25, 0.7552], ["S", "2e", 0.9608, 0.25, 0.093]], "relaxed_in": "r²SCAN", "starting_structure": "a calculated one from the Alexandria database"}, "values": {"filled_shells": {"Sc 3d": {"electrons_per_atom": 1.6, "centre_eV": null, "lower_mark_eV": null, "upper_mark_eV": -0.6}, "In 5s": {"electrons_per_atom": 0.9, "centre_eV": -6.17, "lower_mark_eV": -12.9, "upper_mark_eV": -3.3}, "In 5p": {"electrons_per_atom": 1.5, "centre_eV": null, "lower_mark_eV": null, "upper_mark_eV": -1.8}, "S 3p": {"electrons_per_atom": 4.7, "centre_eV": -2.44, "lower_mark_eV": -5.2, "upper_mark_eV": -0.7}}, "shares_within_0.3_eV_of_the_valence_band_top_percent": {"S 3p": 89, "Sc 3d": 5, "In 5p": 2, "In 5s": 1, "the rest": 3}, "shares_within_0.3_eV_of_the_conduction_band_bottom_percent": {"Sc 3d": 43, "In 5s": 26, "S 3p": 20, "In 5p": 3, "the rest": 9}, "shares_of_the_highest_filled_state_percent": {"S 3p": 91, "Sc 3d": 4, "In 5p": 2, "In 5s": 1, "the rest": 3}, "shares_of_the_lowest_empty_state_percent": {"Sc 3d": 47, "In 5s": 24, "S 3p": 19, "In 5p": 2, "the rest": 8}}, "ground_state": {"method": "r²SCAN", "program": "our DFT code", "energy_above_hull_meV_per_atom": 85, "magnetic_order": "none"}, "notes_on_the_results": {"notes": ["Part of Sc 3d lies far down, among the s bands, which pull its lower mark down to −8.9 eV, and can pull its centre too, which comes out at −2.48 eV, so neither is given as a value.", "Part of In 5p lies far down, among the s bands, which pull its lower mark down to −13.0 eV, and can pull its centre too, which comes out at −6.28 eV, so neither is given as a value."]}, "run_times": {"this_property": ["Our DFT code, r²SCAN single point with density of states (20 atoms, 63 k-points, 540-point k-mesh for the density of states): 43 s on 16 vCPUs (AMD EPYC)."]}}